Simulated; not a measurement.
{"formula": "BaGa2As2O7", "space_group": "R32", "property": "band gap", "method": {"name": "HSE06, without phonons or spin–orbit coupling, but for the values that name the coupling", "program": "dft"}, "notes": ["HSE06's band edges were sought on its k-mesh, at points where the ground state's bands lie at or near their edges, and where its own levels pointed to a narrower gap. So a place that symmetry doesn't fix is usually taken from those bands, and is only rough.", "Coordinates of k are in the reciprocal axes of the conventional cell."], "structure": {"cell": {"a": 5.357, "c": 25.048}, "sites": [["Ba", "3a", 0, 0, 0], ["Ga", "6c", 0, 0, 0.4296], ["As", "6c", 0, 0, 0.2302], ["O", "3b", 0, 0, 0.5], ["O", "18f", 0.019, 0.5953, 0.9336]], "relaxed_in": "r²SCAN", "starting_structure": "a calculated one, made by putting other elements into a structure from the Materials Project or the Crystallography Open Database and relaxing it with the learned potential PET-OMat"}, "values": {"band_gap_eV": 5.41, "gap_type": "indirect", "valence_top_at": "Γ", "conduction_bottom_at": "near k = (0.3, 0.35, 1)", "least_direct_gap_eV": 5.55, "least_direct_gap_at": "near k = (0.3, 0.3, 1.4)", "band_gap_with_spin_orbit_eV": 5.4}, "ground_state": {"method": "r²SCAN", "program": "dft", "energy_above_hull_meV_per_atom": 0, "band_gap_eV": 4.54, "magnetic_order": "none"}, "notes_on_the_results": {"notes": ["The gap with spin–orbit coupling is HSE06's, less the 0.01 eV that the coupling takes from the gap in r²SCAN on this structure."], "on_the_method": {"known_error": "In our tests on crystals other than halides to which it gave 4 to 6 eV, HSE06 missed 14 measured band gaps by 0.4 eV on average, nearly always too narrow, and 28 edges of absorption by as much, either way."}}, "run_times": {"this_property": ["HSE06 single point with band energies (12 atoms, 36 k-points, bands at 4 k-points): 30 s on 16 vCPUs (AMD EPYC).", "r²SCAN+SOC single point with band energies (12 atoms, 49 k-points, with a search for the band edges over many further k-points): 29 s on 16 vCPUs (AMD EPYC).", "Together these used 16 vCPU-minutes.", "Of these, the runs added for a study of the band edges with spin–orbit coupling (methods run: r²SCAN+SOC) used 7.7 vCPU-minutes.", "A calculation may also rest on runs that weren't added for it."]}}